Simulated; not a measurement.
{"formula": "CaYMg14", "space_group": "P4/mmm", "property": "electric field gradients and quadrupole couplings", "method": {"name": "r²SCAN", "program": "dft", "known_error": "In our tests on 74 crystals, 83 quadrupole couplings of various elements lay typically 10% from the measured ones, and within 25% four times in five, though small ones can be far off."}, "notes": ["The gradients are for atoms at rest. Vzz is the tensor's principal value of largest size. A coupling is the size of eQVzz/h, for the isotope's tabulated quadrupole moment Q (Stone, IAEA, INDC(NDS)-0833, 2021). A site's number counts its element's sites in the structure's order."], "caution": "Some of these results are doubtful; see the notes after them.", "values": {"sites": {"Ca": {"Vzz_1e21_V_per_m2": 0.2, "asymmetry": 0.0, "isotope": "43Ca", "quadrupole_coupling_size_MHz": 0.2, "highest_NQR_line_MHz": 0.043}, "Y": {"Vzz_1e21_V_per_m2": 1.77, "asymmetry": 0.0}, "Mg1": {"Vzz_1e21_V_per_m2": -0.45, "asymmetry": 0.0, "Vzz_axis": "along c", "isotope": "25Mg", "quadrupole_coupling_size_MHz": 2.15, "highest_NQR_line_MHz": 0.646}, "Mg2": {"Vzz_1e21_V_per_m2": -0.45, "asymmetry": 0.0, "Vzz_axis": "along c", "isotope": "25Mg", "quadrupole_coupling_size_MHz": 2.17, "highest_NQR_line_MHz": 0.652}, "Mg3": {"Vzz_1e21_V_per_m2": 0.94, "asymmetry": 0.06, "Vzz_axis": "along c", "isotope": "25Mg", "quadrupole_coupling_size_MHz": 4.53, "highest_NQR_line_MHz": 1.36}, "Mg4": {"Vzz_1e21_V_per_m2": -0.87, "asymmetry": 0.4, "Vzz_axis": "at right angles to c (towards a neighbouring Y)", "isotope": "25Mg", "quadrupole_coupling_size_MHz": 4.2, "highest_NQR_line_MHz": 1.22}, "Mg5": {"Vzz_1e21_V_per_m2": -0.24, "asymmetry": 0.05, "Vzz_axis": "along its bonds to Mg and Y", "isotope": "25Mg", "quadrupole_coupling_size_MHz": 1.14, "highest_NQR_line_MHz": 0.343}}}, "structure": {"cell": {"a": 6.944, "c": 8.006}, "sites": [["Ca", "1a", 0, 0, 0], ["Y", "1c", 0.5, 0.5, 0], ["Mg", "1b", 0, 0, 0.5], ["Mg", "1d", 0.5, 0.5, 0.5], ["Mg", "2e", 0, 0.5, 0.5], ["Mg", "2f", 0, 0.5, 0], ["Mg", "8r", 0.2522, 0.2522, 0.2669]], "relaxed_in": "r²SCAN", "starting_structure": "a calculated one from the Alexandria database"}, "ground_state": {"method": "r²SCAN", "program": "dft", "energy_above_hull_meV_per_atom": 27, "magnetic_order": "none"}, "notes_on_the_results": {"notes": ["At Mg5, a coarser mesh of k-points changes the gradient by 5%.", "At Ca and Y, a coarser mesh of k-points may change the gradient by up to a quarter, or by 0.04 × 10²¹ V/m² where it is small.", "The remaining notes are on the crystal's structure and ground state.", "The crystal's relaxation began in space group Amm2 with 16 atoms in the primitive cell, and ended within 0.03 Å of the higher symmetry of space group P4/mmm."]}, "run_times": {"this_property": ["r²SCAN single point with electric field gradients (16 atoms, 490 k-points): 6 s on 16 vCPUs (AMD EPYC).", "r²SCAN single point with electric field gradients (16 atoms, 216 k-points): 45 s on 4 vCPUs (Intel Xeon).", "Together these used 4.6 vCPU-minutes."]}}